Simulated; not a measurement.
{"formula": "Hf2FeSb", "space_group": "P2_1/m", "property": "Mössbauer parameters", "of": {"nucleus": "121Sb"}, "method": {"name": "r²SCAN", "program": "dft", "known_error": "In our tests its isomer shifts missed 16 measured ones by 0.5 mm/s on average, and its quadrupole couplings missed 83 measured ones of various elements, three of them Sb's, by 10% in the median."}, "notes": ["The parameters are for atoms at rest. Velocities are for the γ ray of 37.13 keV. The coupling is eQVzz, for the ground level's tabulated quadrupole moment Q of −543 mb (Stone, IAEA, INDC(NDS)-0833, 2021).", "The hyperfine field rests on the calculated magnetic order, leaves out its orbital and dipolar parts, and isn't given as a value. At Sb in Pd₂MnSb it was 15% too large (Phys. Rev. C 13, OSTI 7362589).", "The isomer shift is against InSb, from the density at the nucleus by a straight line that is fitted to the measured shifts of 16 sites. In our tests that line put InSb itself at +0.47 mm/s, and not at zero. How well it ranks similar crystals hasn't been tested.", "Spin–orbit coupling is left out, which can move the gradients at and beside Hf and Sb. In our tests it moved some heavy elements' by next to nothing, and Bi's in Bi₂Se₃ by over half.", "The gradients are those of the magnetic state, whose order, uneven filling of the orbitals or slight distortion can give a site a gradient or an asymmetry that the structure's symmetry forbids.", "Where the asymmetry is near 1, the signs and Vzz's axis say little.", "The remaining notes are on the crystal's structure and ground state.", "r²SCAN puts the magnetic metals Cr, Fe and Co too low in energy beside many of their compounds, so one that has been made can seem unstable, most of all where that element is among its competing phases.", "r²SCAN can give a metal moments that are too large, or that the real one lacks, and can choose the wrong order."], "values": {"sites": {"Sb": {"isomer_shift_mm_per_s": 2.19, "quadrupole_coupling_mm_per_s": -1.47, "Vzz_1e21_V_per_m2": 3.35, "asymmetry": 0.88, "Vzz_axis": "at 79° to its shortest bond (to Fe)", "contact_hyperfine_field_T": null}}}, "structure": {"cell": {"a": 5.682, "b": 3.732, "c": 7.782, "beta": 107.33}, "sites": [["Hf", "2e", 0.1685, 0.25, 0.4053], ["Hf", "2e", 0.7615, 0.25, 0.9456], ["Fe", "2e", 0.1136, 0.25, 0.7879], ["Sb", "2e", 0.6108, 0.25, 0.2877]], "relaxed_in": "r²SCAN", "starting_structure": "a calculated one from the Alexandria database"}, "ground_state": {"method": "r²SCAN", "program": "dft", "energy_above_hull_meV_per_atom": 107, "magnetic_order": "antiferromagnetic"}, "notes_on_the_results": {"notes": ["At Sb the calculation gives a contact hyperfine field of size 5.5 T.", "By Löwdin's projections, Sb's valence shell holds 1.48 s and 3.81 p electrons, of which the p orbital along the axis of Vzz holds 1.26 electrons, and the two across it 1.28 each on average. These counts move charge from anions to cations, so they compare only between sites with like neighbours, and to about 0.03 electron. In our tests an imbalance of under 0.2 electron followed the gradient poorly. In a few test crystals an s electron was worth about −19 mm/s of shift, and a p electron +1."]}, "run_times": {"this_property": ["r²SCAN single point with electric field gradients, 2 runs (16 atoms, spin-polarised): 2.2 min (280 k-points) and 4.8 min (576 k-points) on 16 vCPUs (AMD EPYC).", "r²SCAN single point (16 atoms, 280 k-points, spin-polarised): 3.1 min on 16 vCPUs (AMD EPYC).", "Together these used 2.7 vCPU-hours."]}}